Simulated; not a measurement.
{"formula": "Na4HgSb2", "space_group": "R-3m", "property": "band gap", "method": {"name": "HSE06, without phonons or spin–orbit coupling, but for the values that name the coupling", "program": "dft", "known_error": "In our tests on 150 semiconductors to which it gave 1 to 4 eV, HSE06 missed the measured gap by 0.3 eV on average, and was up to about 1 eV too narrow in ionic ones."}, "notes": ["HSE06's band edges were sought on its k-mesh, at points where the ground state's bands lie at or near their edges, and where its own levels pointed to a narrower gap. So a place that symmetry doesn't fix is usually taken from those bands, and is only rough.", "The change that spin–orbit coupling makes to the gap is from HSE06 made self-consistent with it.", "In our tests on 16 gaps under 4 eV, HSE06 with the coupling was 0.2 eV narrower than measured on average, and it can be 1 eV narrower in an ionic crystal.", "Coordinates of k are in the reciprocal axes of the conventional cell."], "values": {"band_gap_eV": 1.27, "gap_type": "indirect", "valence_top_at": "zone-boundary point k = (0, 0, 1.5)", "conduction_bottom_at": "near k = (0.51, 0, 0.1)", "least_direct_gap_eV": 1.48, "least_direct_gap_at": "Γ", "band_gap_with_spin_orbit_eV": 1.05, "least_direct_gap_with_spin_orbit_eV": 1.3}, "structure": {"cell": {"a": 5.357, "c": 27.924}, "sites": [["Na", "6c", 0, 0, 0.2086], ["Na", "6c", 0, 0, 0.4], ["Hg", "3a", 0, 0, 0], ["Sb", "6c", 0, 0, 0.095]], "relaxed_in": "r²SCAN+rVV10", "starting_structure": "a calculated one from the Open Quantum Materials Database"}, "ground_state": {"method": "r²SCAN+rVV10", "program": "dft", "energy_above_hull_meV_per_atom": 24, "band_gap_eV": 0.95, "band_gap_with_spin_orbit_eV": 0.75, "magnetic_order": "none"}, "run_times": {"this_property": ["HSE06 single point with band energies, 2 runs (7 atoms): 10 s (25 k-points, bands at 2 k-points) and 26 s (64 k-points, bands at 4 k-points) on 16 vCPUs (Intel Xeon).", "HSE06+SOC single point with band energies (7 atoms, 25 k-points, bands at 2 k-points): 68 s on 16 vCPUs (Intel Xeon).", "Together these used 28 vCPU-minutes."]}}